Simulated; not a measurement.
{"formula": "TlPbI3", "space_group": "Cmcm", "property": "an insulator's optical gap, which is its quasiparticle gap less the exciton's binding", "method": {"name": "G₀W₀ with the Wannier–Mott model, starting from the crystal as relaxed in r²SCAN+rVV10", "program": "dft", "as_run": ["Optical gap by G₀W₀, with the Wannier–Mott model in place of the Bethe–Salpeter equation, in the DFT code, from r²SCAN's states on its structure from r²SCAN+rVV10. Spin–orbit coupling, phonons and the ions' screening are left out."], "by_quantity": ["optical gap: G₀W₀ and the Wannier–Mott model, for the lowest exciton, which may be dark or indirect; with the binding by the Wannier–Mott model"], "in_general": "The lowest singlet exciton's binding energy is taken off G₀W₀'s gap from r²SCAN, which copper can make 1 eV too low. Spin–orbit coupling, phonons and the ions' screening are left out. The result missed 45 measured optical gaps above 3 eV by 0.4 eV on average, against HSE06's 0.8. It was 0.3 eV too high in d⁰ and f⁰ oxides under 5 eV, probably partly because our basis is incomplete, and averaged 0.3 too low above 5 eV. The DFT code calculates the quasiparticle levels and solves the equation. Our own scripts extrapolate both in k-points and basis, subtract the binding from the gap, and use the Wannier–Mott formula for an exciton that is too wide.", "caveats": ["No parameter was fitted to measurement, but r²SCAN is G₀W₀'s usual start here because it came nearest to measured gaps in tests, which may have included this crystal."]}, "notes": ["Optical gap by G₀W₀, with the Wannier–Mott model in place of the Bethe–Salpeter equation, in the DFT code, from r²SCAN's states on its structure from r²SCAN+rVV10. Spin–orbit coupling, phonons and the ions' screening are left out."], "caution": "Some of these results are doubtful; see the notes after them.", "values": {"optical_gap_by_G₀W₀_and_the_Wannier–Mott_model_in_eV": "3.27 (with the binding by the Wannier–Mott model)", "energy_of_the_lowest_direct_exciton_by_G₀W₀_and_the_Wannier–Mott_model_in_eV": 3.27, "excess_of_the_least_direct_gap_over_the_band_gap_by_G₀W₀_before_the_exciton_in_eV": 0, "binding_energy_of_the_exciton_that_the_optical_gap_counts_in_eV": "0.09 (by the Wannier–Mott model)", "band_gap_by_G₀W₀_before_the_exciton_in_eV": 3.36, "is_found_to_have_a_dark_or_weak_lowest_exciton_with_no_bright_line_within_0.4_eV_(counted_as_no_if_its_brightness_isn't_calculated)": false}, "structure": {"cell": {"a": 4.617, "b": 14.915, "c": 11.796}, "sites": [["Tl", "4c", 0, 0.2473, 0.25], ["Pb", "4a", 0, 0, 0], ["I", "4c", 0, 0.919, 0.25], ["I", "8f", 0, 0.356, 0.5583]], "relaxed_in": "r²SCAN+rVV10", "starting_structure": "a measured one from the Crystallography Open Database"}, "notes_on_the_results": {"notes": ["Band gap by G₀W₀: 3.36 eV, direct, at the zone-boundary point k = (0, 1, 0). Other k-points, in another valley or along a flat band, lie so near an edge in energy that whether the gap is direct is too close to tell. Taken at face value, the valence band is 0.03 eV lower at a point near k = (0.17, 0, 0) than at the zone-boundary point k = (0, 1, 0). Here k is in the reciprocal axes of the conventional cell.", "The exciton is too wide for the equation's k-meshes, so its binding there isn't settled. The Wannier–Mott model stands in, with r²SCAN's masses and an electronic permittivity of 6.15 by perturbation theory. It gives a binding energy of 0.09 eV. The exciton's brightness isn't calculated.", "Optical gap: 3.27 eV, with a numerical error of about 0.07 eV.", "Spin–orbit coupling narrows r²SCAN's gap by 0.81 eV, which isn't included."], "on_the_method": {"caveats": ["The exciton is too wide for the equation's k-meshes, so its binding there isn't settled. The Wannier–Mott model stands in, with r²SCAN's masses and an electronic permittivity of 6.15 by perturbation theory. It gives a binding energy of 0.09 eV."], "uncertainty_of_the_calculation": {"optical gap": "0.07 eV"}}}, "run_times": {"this_calculation": ["G₀W₀@r²SCAN quasiparticle energies with their ground state, 3 runs (10 atoms): from 56 s (4 k-points, 1,000 bands, 100 eV screening cutoff) to 92 s (4 k-points, 1,086 bands, 105 eV screening cutoff) on 4 vCPUs (AMD EPYC), summing to 4.0 min.", "G₀W₀@r²SCAN quasiparticle energies with their ground state, 2 runs (10 atoms): 14 s (12 k-points, 1,000 bands, 100 eV screening cutoff) and 51 s (4 k-points, 2,049 bands, 165 eV screening cutoff) on 16 vCPUs (AMD EPYC).", "G₀W₀@r²SCAN quasiparticle energies with their ground state (10 atoms, 4 k-points, 3,960 bands, 260 eV screening cutoff): 91 s on 60 vCPUs (AMD EPYC).", "r²SCAN+rVV10 single point with band energies (10 atoms, 24 k-points, bands at 4 k-points): 19 s on 4 vCPUs (AMD EPYC).", "r²SCAN single point, 2 runs (10 atoms): 16 s (24 k-points) and 33 s (96 k-points) on 4 vCPUs (AMD EPYC).", "r²SCAN single point with band energies, 4 runs (10 atoms): from 14 s (96 k-points, bands at 15 k-points) to 40 s (24 k-points, bands at 49 k-points) on 4 vCPUs (AMD EPYC), summing to 98 s.", "r²SCAN single point with band energies (10 atoms, 96 k-points, bands at 53 k-points): 7 s on 16 vCPUs (AMD EPYC).", "r²SCAN DFPT permittivity and Born charges with their ground state (10 atoms, 81 k-points, 768-point k-mesh for the field's response in a reduced basis): 4.8 min on 16 vCPUs (AMD EPYC).", "BSE@r²SCAN singlet and triplet excitons with their ground state and RPA screening, 4 runs (10 atoms, 11 valence and 5 conduction bands, 326 empty bands in the screening, 50 eV screening cutoff): from 35 s (12 k-points) to 3.1 min (48 k-points) on 16 vCPUs, summing to 5.7 min.", "r²SCAN+SOC single point with band energies (10 atoms, 24 k-points, with a search for the band edges over many further k-points): 29 s on 16 vCPUs (AMD EPYC).", "Together these used 5.2 vCPU-hours."]}}